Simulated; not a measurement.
{"material": "amorphous Si₃₈Al₂₇Ca₁₉B₁₆ oxynitride with 38% N", "nominal_atomic_percent": {"Al": 11.54, "B": 6.84, "Ca": 8.12, "N": 21.76, "O": 35.51, "Si": 16.24}, "how_its_cells_were_made": "The learned potential PET-MAD-S 1.6 cooled 6 melts of about 100 atoms (starting temperature 4000 to 4400 K) at 110 to 120 K/ps, with its pressure corrected to DFT's, to 45% of their starting temperature, and then to 300 K in a few ps. VASP, in r²SCAN+rVV10 without spin, then relaxed each glass's atoms and volume at 0 K. Springs kept the hot anions from pairing. So fast a quench leaves more disorder than a real glass has, and the composition may really crystallise or unmix.", "caution": "Some of these results are doubtful; see the notes after them.", "cell": "Number 4 of 6. One cell's values scatter about the glass's.", "atoms_in_the_cell": {"Al": 12, "B": 7, "Ca": 8, "N": 23, "O": 36, "Si": 17}, "structure": {"method": "A learned potential's quench, last relaxed in r²SCAN+rVV10 by our DFT code.", "cubic_cell_side_angstrom": 10.919, "positions_angstrom": {"Al": [[9.08, 4.44, 3.51], [9.73, 7.0, 2.09], [3.36, 8.07, 3.7], [0.03, 9.59, 10.4], [3.03, 3.57, 0.48], [7.17, 1.16, 0.23], [5.38, 0.13, 9.51], [1.13, 7.17, 8.96], [10.73, 3.08, 5.04], [3.86, 1.84, 2.6], [7.03, 9.74, 1.39], [8.27, 2.15, 5.3]], "B": [[6.44, 1.28, 3.04], [8.75, 5.01, 6.41], [3.14, 0.9, 10.87], [5.07, 5.02, 4.47], [8.14, 2.55, 2.22], [10.3, 5.26, 8.37], [10.46, 0.67, 9.16]], "Ca": [[6.4, 7.72, 7.31], [0.5, 1.59, 1.96], [2.15, 5.75, 6.44], [4.82, 2.78, 6.39], [7.75, 3.01, 8.79], [9.73, 8.42, 6.95], [6.0, 4.71, 1.57], [1.84, 2.79, 8.33]], "N": [[9.0, 4.0, 5.35], [7.07, 10.31, 10.46], [5.18, 1.32, 3.76], [9.14, 0.9, 9.23], [10.63, 3.51, 3.21], [8.19, 6.3, 6.16], [0.57, 9.88, 6.06], [10.03, 1.46, 5.42], [10.28, 6.46, 9.17], [2.75, 7.83, 5.35], [6.25, 5.51, 4.17], [9.49, 9.05, 9.45], [5.33, 10.63, 7.72], [3.55, 10.84, 9.86], [0.79, 0.24, 9.33], [7.46, 7.21, 9.26], [6.48, 10.33, 5.19], [7.08, 1.79, 6.67], [7.65, 1.9, 3.44], [3.97, 4.37, 4.84], [3.13, 0.57, 1.38], [1.49, 8.68, 9.91], [4.37, 9.6, 3.25]], "O": [[2.06, 9.08, 2.45], [0.55, 4.66, 8.04], [9.03, 7.48, 0.6], [8.74, 6.2, 3.4], [10.84, 5.76, 1.68], [8.49, 1.95, 1.03], [8.07, 9.88, 2.77], [1.42, 3.69, 5.51], [10.55, 8.23, 2.97], [6.34, 0.6, 1.74], [2.71, 9.69, 7.63], [1.95, 5.0, 3.27], [0.92, 7.62, 7.22], [2.78, 2.13, 10.43], [6.38, 8.2, 1.72], [5.37, 6.51, 0.21], [1.38, 3.63, 1.1], [7.79, 10.01, 7.65], [0.23, 10.78, 3.53], [4.1, 6.95, 2.51], [4.06, 8.88, 0.71], [7.21, 8.04, 4.53], [3.57, 4.21, 7.72], [6.09, 1.74, 9.9], [3.22, 1.48, 7.31], [3.55, 4.77, 10.33], [9.1, 4.67, 7.77], [0.04, 10.21, 1.12], [4.29, 3.25, 1.66], [5.28, 5.99, 8.6], [8.04, 3.93, 2.2], [6.89, 4.62, 10.29], [2.46, 2.35, 3.54], [9.12, 9.83, 5.13], [3.79, 10.7, 5.52], [2.71, 6.5, 8.59]], "Si": [[2.49, 3.81, 4.25], [6.39, 6.08, 9.85], [4.96, 10.67, 4.4], [3.77, 5.33, 8.86], [3.45, 9.89, 1.86], [4.95, 7.64, 1.31], [10.52, 10.8, 5.1], [7.57, 6.48, 4.59], [6.72, 0.14, 6.78], [8.32, 10.26, 9.24], [7.74, 9.57, 4.3], [9.01, 7.41, 9.89], [0.44, 9.5, 2.53], [0.71, 4.54, 2.28], [3.77, 0.0, 7.11], [1.74, 8.75, 6.3], [2.21, 10.03, 9.24]]}}, "density": {"method": "The volume that VASP's r²SCAN+rVV10 gave after the learned potential's quench.", "known_error": "It was 4% from the measured density (root mean square) in 45 oxide glasses and dense films.", "g_per_cm3": 2.67}, "thermal_conductivity": {"method": "Calculated by the harmonic theory of Allen and Feldman, in r²SCAN+rVV10 without spin, by our plane-wave PAW DFT code. That relaxed the cell's atoms again at its volume, to 0.003 eV/Å, and found its force constants by perturbation theory, at 500 eV and Γ. They were interpolated to 4×4×4 wavevectors, with the long-ranged forces of the Born charges. A mode's diffusivity sums its couplings to the others by the heat flux, and we gave that sum's delta function a Gaussian's standard deviation of 1.5 meV, which is four spacings of the lower half of the modes. The modes have Bose–Einstein statistics, and the structure is frozen at every temperature. Anharmonicity, the long free paths of sound waves, any electrons' heat and a film's interfaces are left out.", "known_error": "It usually reads low, and it failed its check on films. For about 55 bulk oxide glasses at room temperature, it gave a median 0.8 of the measured value, and 0.65 to 1.1 for eight in ten. About a quarter of those were measured as diffusivities, which we multiplied by our own heat capacities. For 19 oxide and nitride films the median was 0.8 too, but that range was 0.5 to 1.6, and it predicted the changes between one laboratory's films no better than assuming none. In–Zn and In–Ga–Zn oxides read 0.45 to 0.75, and no oxide of Hf or Zr could be checked. Other temperatures are nearly unchecked, and the cold values can be much lower still, as Si₃N₄'s was at 100 K.", "at_300_k_w_per_m_k": 0.942, "along_x_y_and_z_at_300_k_w_per_m_k": [1.05, 0.831, 0.945], "by_temperature_w_per_m_k": {"100 K": 0.438, "150 K": 0.631, "200 K": 0.769, "250 K": 0.868, "300 K": 0.942, "400 K": 1.04, "500 K": 1.1, "600 K": 1.14}}, "dielectric_response": {"method": "Perturbation theory in r²SCAN+rVV10 by our DFT code, on a shifted 2×2×2 mesh, with the ions' part from the harmonic modes at Γ. One soft mode can dominate that part in a cell.", "known_error": "These weren't themselves checked against measurements. In 356 oxide cells both constants were a median 2% above those of a method in VASP, whose static constant erred by about 25% against measured oxides. That one was 1.6 to 1.8 times too high for five of nine films with much La or Zr, and only 0.4 to 0.6 of the four highest measured constants, those of Nb₂O₅, SrTa₂O₆, LaLuO₃ and a bismuth borate.", "electronic_dielectric_constant": 3.05, "static_dielectric_constant": 8.18, "mean_born_charges_e": {"Al": 2.6, "B": 1.88, "Ca": 2.39, "N": -2.17, "O": -1.87, "Si": 3.16}}, "notes_on_the_results": {"caution": ["In this cell, as last relaxed in r²SCAN+rVV10 by our DFT code, boron has only two neighbours within 2 Å at 2 of 7 sites. The learned potential's fast quench often leaves such atoms, which a real glass needn't have. In r²SCAN+rVV10, cells with them typically have a harmonic mode at 1,800 to 2,100 cm⁻¹, which cells without them lack."]}, "run_times": ["r²SCAN+rVV10 relaxation, perturbation theory with a field and Allen–Feldman sums in our DFT code (103 atoms): 386 s on 16 vCPUs (AMD EPYC)."]}